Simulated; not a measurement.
{"material": "amorphous Zr₆₆Hf₃₄ oxide", "nominal_atomic_percent": {"Hf": 11.33, "O": 66.67, "Zr": 22.0}, "how_its_cells_were_made": "The learned potential PET-MAD-S 1.6 cooled 6 melts of about 100 atoms (starting temperature 4300 to 4500 K) at 94 to 99 K/ps, with its pressure corrected to DFT's, to 45% of their starting temperature, and then to 300 K in a few ps. VASP, in r²SCAN+rVV10 without spin, then relaxed each glass's atoms and volume at 0 K. Springs kept the hot anions from pairing. So fast a quench leaves more disorder than a real glass has, and the composition may really crystallise or unmix.", "cell": "Number 1 of 6. One cell's values scatter about the glass's.", "atoms_in_the_cell": {"Hf": 11, "O": 66, "Zr": 22}, "structure": {"method": "A learned potential's quench, last relaxed in r²SCAN+rVV10 by our DFT code.", "cubic_cell_side_angstrom": 10.707, "positions_angstrom": {"Hf": [[2.48, 3.24, 4.88], [4.69, 1.0, 10.35], [0.33, 4.21, 7.23], [5.3, 4.34, 10.29], [0.17, 0.67, 0.17], [0.16, 7.5, 8.05], [5.27, 9.69, 8.17], [10.51, 9.02, 2.82], [9.09, 7.96, 0.16], [1.48, 6.75, 0.14], [2.63, 9.26, 5.58]], "O": [[5.36, 8.89, 2.11], [3.63, 2.48, 6.35], [9.48, 8.62, 6.73], [0.99, 2.41, 6.33], [7.07, 8.54, 0.24], [9.18, 3.78, 6.3], [6.81, 9.71, 4.07], [5.55, 6.63, 3.34], [7.22, 0.98, 1.95], [1.81, 7.68, 6.59], [8.93, 4.45, 2.23], [6.18, 5.21, 8.71], [1.09, 10.25, 1.67], [1.18, 5.69, 8.4], [3.2, 7.6, 4.4], [10.18, 6.57, 9.81], [9.21, 1.96, 4.27], [3.82, 4.77, 4.28], [6.72, 2.46, 8.33], [1.62, 10.68, 6.59], [8.26, 6.13, 0.48], [4.66, 6.03, 6.59], [4.29, 0.75, 8.09], [6.13, 4.15, 3.0], [10.47, 6.13, 6.35], [10.53, 7.43, 4.17], [3.29, 7.24, 0.98], [9.36, 10.19, 3.99], [2.18, 4.93, 6.28], [9.26, 0.58, 6.49], [8.13, 6.15, 7.28], [1.45, 0.51, 9.38], [4.33, 9.71, 10.06], [0.15, 7.72, 1.25], [9.68, 4.1, 8.8], [1.92, 5.96, 2.76], [3.47, 5.27, 9.61], [1.87, 7.85, 9.21], [7.64, 3.81, 10.27], [6.62, 7.36, 5.53], [5.83, 2.54, 0.55], [1.33, 1.75, 3.88], [6.21, 1.75, 4.64], [9.72, 2.38, 0.54], [1.44, 3.14, 8.72], [4.51, 9.08, 6.4], [1.74, 1.88, 0.98], [6.41, 3.86, 6.21], [0.62, 4.35, 4.4], [9.16, 0.73, 9.47], [7.06, 8.74, 8.15], [6.7, 0.2, 6.8], [3.78, 10.15, 4.07], [0.88, 4.82, 0.46], [9.31, 9.89, 1.16], [4.76, 7.64, 8.79], [6.49, 0.33, 9.78], [5.64, 5.95, 0.84], [7.99, 5.51, 4.38], [8.35, 7.83, 2.53], [3.7, 2.27, 3.52], [1.2, 9.83, 4.18], [3.92, 2.71, 9.58], [3.77, 4.08, 1.22], [9.79, 8.94, 9.21], [4.28, 0.76, 1.59]], "Zr": [[9.4, 3.9, 4.2], [6.28, 6.9, 7.56], [1.49, 6.31, 4.73], [0.17, 0.7, 5.17], [7.78, 1.8, 10.62], [7.84, 4.11, 7.91], [7.32, 9.64, 2.03], [5.52, 2.23, 2.68], [3.83, 5.71, 2.39], [7.81, 0.54, 4.95], [2.58, 0.58, 2.74], [2.25, 3.46, 10.6], [9.54, 4.56, 0.12], [5.02, 8.03, 0.26], [5.72, 5.25, 4.96], [8.87, 7.14, 5.51], [8.58, 10.14, 8.02], [3.05, 6.3, 7.91], [7.4, 5.86, 2.28], [5.16, 8.52, 4.2], [5.59, 2.01, 6.72], [2.27, 1.51, 7.86]]}}, "density": {"method": "The volume that VASP's r²SCAN+rVV10 gave after the learned potential's quench.", "known_error": "It was 4% from the measured density (root mean square) in 45 oxide glasses and dense films.", "g_per_cm3": 6.8}, "thermal_conductivity": {"method": "Calculated by the harmonic theory of Allen and Feldman, in r²SCAN+rVV10 without spin, by our plane-wave PAW DFT code. That relaxed the cell's atoms again at its volume, to 0.003 eV/Å, and found its force constants by perturbation theory, at 500 eV and Γ. They were interpolated to 4×4×4 wavevectors, with the long-ranged forces of the Born charges. A mode's diffusivity sums its couplings to the others by the heat flux, and we gave that sum's delta function a Gaussian's standard deviation of 1.1 meV, which is four spacings of the lower half of the modes. The modes have Bose–Einstein statistics, and the structure is frozen at every temperature. Anharmonicity, the long free paths of sound waves, any electrons' heat and a film's interfaces are left out.", "known_error": "It usually reads low, and it failed its check on films. For about 55 bulk oxide glasses at room temperature, it gave a median 0.8 of the measured value, and 0.65 to 1.1 for eight in ten. About a quarter of those were measured as diffusivities, which we multiplied by our own heat capacities. For 19 oxide and nitride films the median was 0.8 too, but that range was 0.5 to 1.6, and it predicted the changes between one laboratory's films no better than assuming none. In–Zn and In–Ga–Zn oxides read 0.45 to 0.75, and no oxide of Hf or Zr could be checked. Other temperatures are nearly unchecked, and the cold values can be much lower still, as Si₃N₄'s was at 100 K.", "cautions": ["Some of these results are doubtful; see the notes after them."], "at_300_k_w_per_m_k": 0.969, "along_x_y_and_z_at_300_k_w_per_m_k": [1.03, 0.928, 0.944], "by_temperature_w_per_m_k": {"100 K": 0.452, "150 K": 0.648, "200 K": 0.793, "250 K": 0.896, "300 K": 0.969, "400 K": 1.06, "500 K": 1.11, "600 K": 1.14}, "notes_on_the_results": {"cautions": ["In this cell, some interpolated modes away from Γ are imaginary, and are left out."]}}, "dielectric_response": {"method": "Perturbation theory in r²SCAN+rVV10 by our DFT code, on a shifted 2×2×2 mesh, with the ions' part from the harmonic modes at Γ. One soft mode can dominate that part in a cell.", "known_error": "These weren't themselves checked against measurements. In 356 oxide cells both constants were a median 2% above those of a method in VASP, whose static constant erred by about 25% against measured oxides. That one was 1.6 to 1.8 times too high for five of nine films with much La or Zr, and only 0.4 to 0.6 of the four highest measured constants, those of Nb₂O₅, SrTa₂O₆, LaLuO₃ and a bismuth borate.", "electronic_dielectric_constant": 4.63, "static_dielectric_constant": 22.1, "mean_born_charges_e": {"Hf": 5.02, "O": -2.56, "Zr": 5.17}}, "run_times": ["r²SCAN+rVV10 relaxation, perturbation theory with a field and Allen–Feldman sums in our DFT code (99 atoms): 642 s on 16 vCPUs (AMD EPYC)."]}